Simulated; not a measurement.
{"formula": "LaRu4P3", "space_group": "P4/mmm", "property": "Bader charges", "method": {"name": "r²SCAN, with Bader's analysis of the density", "program": "our DFT code", "known_error": "In our tests on over 100 crystals, our DFT code's and VASP's mean charges of an element differed by 0.01 e in the median, and by about 0.3 e at most, in perchlorates, where our DFT code's match a calculation with all the electrons."}, "notes": ["Sites are numbered by element in the order of the structure's list, and are given only where an element's atoms differ by 0.05 e or more.", "A Bader charge is not an oxidation state: in a salt it's usually smaller, and in an alloy it also counts how the atoms share the space.", "Our own script averages the atoms' charges, and gives any maximum of the density on a bond between two like atoms of a non-metal or metalloid to those atoms.", "Electrons between the atoms, as in an electride, count as an atom's unless the density has a maximum there."], "values": {"mean_charges_e": {"La": 1.58, "Ru": -0.09, "P": -0.41}, "charges_of_unlike_sites_e": {"P1": -0.23, "P2": -0.5}, "mean_basin_volumes_Å3": {"La": 20.8, "Ru": 15.7, "P": 15.2}}, "structure": {"cell": {"a": 4.007, "c": 8.052}, "sites": [["La", "1a", 0, 0, 0], ["Ru", "4i", 0, 0.5, 0.3283], ["P", "1b", 0, 0, 0.5], ["P", "2h", 0.5, 0.5, 0.1933]], "relaxed_in": "r²SCAN", "starting_structure": "a calculated one from the Alexandria database"}, "ground_state": {"method": "r²SCAN", "program": "our DFT code", "energy_above_hull_meV_per_atom": 39, "magnetic_order": "none"}, "run_times": {"this_property": ["Our DFT code, r²SCAN single point with Bader charges (8 atoms, 648 k-points): 22 s on 4 vCPUs (AMD EPYC)."]}}